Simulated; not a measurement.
{"material": "P4/mmm MnAl(201) on Cmcm Ta₃N₅(001)", "family": "metals on semiconductors and insulators", "design": {"substrate": "Ta3N5", "film": "MnAl", "fit": 1}, "method": "One abrupt interface between two stoichiometric slabs in vacuum, at 0 K, with the film strained to the substrate. Indices are on the axes of each space group's standard setting. Each crystal was relaxed beforehand in r²SCAN+rVV10 in VASP. The learned potential PET-MAD ranked its faces and endings, and with D3 chose the arrangement, and but for magnetic metals and some other magnets set the film's thinning and inner displacements and each slab's far face, which DFT holds as they are. r²SCAN+rVV10 in our DFT code (PAW, 480 eV, dipole correction) relaxed up to 6 Å on each side of the interface, and the same atoms of each slab alone, for up to three pairs of endings. The values are those of the pair with the highest work of separation less the cost of its two cuts, which is the potential's less what the bare slabs gain in DFT. Band edges are those of the unstrained bulk crystals in HSE06, plus any spin–orbit shift from r²SCAN in VASP, lined up by the atoms' potentials in each slab's middle, and followed to the interface along any field there.", "check_against_measurements": {"summary": "The barriers were compared with published measurements on 249 pairs, whatever face was measured and with a pair's two barriers related by its measured gap, and were 0.45 eV off for electrons and 0.53 for holes (root mean square), with the largest misses on wide gaps. Their differences between two substrates under one metal beat predicting none, though for electrons only narrowly without the gaps of over 5 eV, but those between two metals on one substrate didn't: they were 0.44 eV off against 0.38, though 70% of those measured at 0.2 eV or more had the right sign. The works were compared with those of 62 pairs, mostly from liquid drops on ceramics or glass and then raised by 28% (the median by which the solid metals' calculated surface energies exceed their liquids' measured surface tensions), and were 0.76 J/m² too high on average, most of all on nitrides, SiC and diamond, and their differences were worse than predicting none (1.04 against 0.54 J/m²). The dipole is unchecked. Where two metals' barriers were calculated to differ by 0.65 eV or more, the measured difference was typically a third of that, so a ranking of metals is the calculation's, and may not hold in real contacts. The 25 electron barriers that were calculated at 0.6 eV or less, with 1.5 eV or more for holes, were 0.5 eV too low on average. About a fifth of the library was added after this comparison: most of its magnets, ordered alloys and semimetals, every crystal of over 24 atoms, and those with Pr, Nd or a noble gas. Eleven electron barriers with those metals, seven of them Cr's, were then 0.77 eV off, or 0.43 without Cr on BN, which was 2.2 eV too low. Three more were stopped unfinished.", "properties": {"electron barrier": {"bar": "missed, with an error in a change of substrate of 0.63 eV, against a bar of 0.40 and 1.31 for predicting no change", "least_change_taken_as_resolved": "0.65 eV"}, "hole barrier": {"bar": "missed, with an error in a change of substrate of 0.80 eV, against a bar of 0.40 and 1.71 for predicting no change", "least_change_taken_as_resolved": "0.8 eV"}}, "failed": {"a barrier's change between two metals on one substrate": "an error of 0.44 eV, against a bar of 0.40 and 0.38 for predicting no change", "work of separation": "an error in a change of 1.04 J/m², against a bar of 0.45 and 0.54 for predicting no change"}}, "known_limit": "Against measurements of liquid metals on crystals with a gap, this method's works of separation did worse than predicting no change. They are those of ideal, clean faces, and can be many times the measured ones, above all on diamond, SiC and nitrides. Our DFT code often warns that a k-mesh, which is shifted off Γ, lacks the crystal's symmetry. For 107 bulk crystals with that warning, the HSE06 gaps were within 0.1 eV of VASP's. Its effect on the slabs is untested.", "warnings": ["r²SCAN often makes a magnetic metal's moments too large, as it may MnAl's.", "Nothing tests how far the two crystals would react in time, or whether this interface could be grown. Other faces, endings or oxygen contents can give very different values."], "caution": "Some of these results are doubtful; see the notes after them.", "substrate": {"formula": "Ta3N5", "space_group": "Cmcm", "lattice_lengths_A": [3.874, 10.24, 10.272], "face": "(001)", "cells_in_the_ending": 1, "outer_planes_before_relaxing": "TaN, N at 0.6 Å, TaN at 2.0 Å", "on_the_relaxed_bare_face": "each element's outermost atom lies at a depth of 0.0 Å for N and 0.2 Å for Ta", "hse06_gap_eV": 2.24, "r2scan_rvv10_gap_without_spin_orbit_coupling_eV": 1.58, "spin_orbit_coupling_included": true, "bare_ionisation_energy_eV": 5.39, "bare_electron_affinity_eV": 3.15}, "film": {"formula": "MnAl", "space_group": "P4/mmm", "lattice_lengths_A": [2.79, 2.79, 3.52], "face": "(201)", "cells_in_the_ending": 1, "outer_planes_before_relaxing": "Mn, Al at 0.6 Å, Mn at 1.3 Å, Al at 1.9 Å", "on_the_relaxed_bare_face": "each element's outermost atom lies at a depth of 0.0 Å for Mn and 0.5 Å for Al", "note": "The lattice lengths are the unstrained crystal's, and the bare levels the strained film's.", "bare_work_function_eV": 4.3}, "fit": "2 cells of MnAl(201) on 2 of Ta₃N₅(001), with [010] along [1-10], in 39.7 Å² and 116 atoms; the film is strained by −1.9% and −4.3% in the plane and +3.4% along its normal", "values": {"electron_barrier_eV": 0.16, "hole_barrier_eV": 2.08, "work_of_separation_J_per_m2": 2.69, "shortest_distance_across_A": 1.91, "interface_dipole_eV": 0.98}, "standard_errors": {"electron_barrier_eV": 0.2, "hole_barrier_eV": 0.2, "interface_dipole_eV": 0.2}, "definitions": {"electron_barrier_eV": "The substrate's conduction edge less the Fermi level.", "hole_barrier_eV": "The Fermi level less the substrate's valence edge.", "work_of_separation_J_per_m2": "The energy to part the interface into two relaxed slabs, with the film still strained.", "shortest_distance_across_A": "The shortest distance between an atom of the substrate and one of the film.", "interface_dipole_eV": "How far joining raises the film's levels against the substrate's, from where a common vacuum level puts them.", "standard_errors": "Rough allowances for tied endings, a field in a slab, charge in r²SCAN's bands or a semimetal's gap on the k-mesh. They aren't statistical, and leave out the method's own error."}, "search": ["the learned potential PET-MAD, with D3's dispersion, relaxed 32 placings of 2 pairs of endings, and has a work of separation of 3.43 J/m² for this one", "Ta₃N₅ ends, before relaxing and in one cell of its face, in TaN, N at 0.6 Å, TaN at 2.0 Å", "MnAl ends, before relaxing and in one cell of its face, in Mn, Al at 0.6 Å, Mn at 1.3 Å, Al at 1.9 Å", "MnAl's (201) is (221) on the fcc-like axes that are often used for it", "the potential has no spin, and was given Cr in place of Mn", "in the search, magnetic MnAl kept its bulk's structure throughout"], "other_endings": ["1 more pair of endings gave no result in DFT"], "bonding": "shortest distance across 1.91 Å (Al–N, the film's atom first); contacts within 1.17 times their covalent radii and 0.7 Å of both atoms' shortest: Al–N 5.0 per nm² at 1.91–2.03 Å, Mn–N 12.6 per nm² at 1.98–2.13 Å, Mn–Ta 5.0 per nm² at 2.54–2.56 Å", "magnetism": ["bulk MnAl is antiferromagnetic, with 3.1 µB on Mn, which came lowest from 6 collinear starts in VASP's r²SCAN before it was relaxed, by 30 meV for each magnetic atom; longer and non-collinear orders weren't tried, and the real crystal's may differ", "in our DFT code's spheres, which differ from VASP's, its magnetic atoms nearest the interface have 2.6 to 3.6 µB on Mn, against 3.8 µB on Mn at the bare face; inside the slab they have 2.9 to 3.0 µB on Mn", "MnAl's cells are counted as magnetic ones, and its slab's moments needn't cancel", "with spins started as in the bulk, the joined cell has 8.7 µB, and its parts 7.6"], "moments_of_the_structures_atoms_bohr_magnetons": [0.0, 0.0, 0.0, 0.0, 0.0, 0.0, -0.0, 0.0, 0.0, -0.0, -0.0, 0.0, -0.0, 0.0, 0.0, 0.0, 0.0, -0.0, -0.0, 0.0, -0.0, 0.0, 0.0, 0.0, 0.0, -0.0, -0.0, 0.0, 0.0, 0.0, 0.0, 0.0, 0.0, 0.0, 0.0, -0.0, 0.0, 0.02, 0.01, 0.09, 0.0, 0.0, 0.0, 0.0, 0.0, 0.0, 0.0, 0.0, 0.0, 0.0, 0.0, 0.0, 0.0, 0.0, 0.0, 0.0, 0.0, 0.0, 0.0, 0.0, 0.0, 0.0, 0.0, 0.0, 0.0, 0.0, 0.0, 0.0, 0.0, 0.01, 0.01, 0.01, 0.03, 0.01, -0.01, 0.03, 0.04, 0.03, 0.0, -0.01, -0.03, 3.49, -0.03, -3.09, -0.0, 2.98, -0.0, -2.96, 0.0, 3.01, -0.0, -2.78, -0.01, 2.96, -0.0, -2.29, -0.01, 2.62, -0.03, 3.49, -0.03, -3.09, -0.01, 2.98, -0.0, -2.99, 0.0, 2.93, -0.0, -2.88, -0.02, 2.9, -0.01, -3.04, 0.0, 3.55], "structure": {"cell_A": [[-1.937, 5.12, 0.0], [-5.811, -5.12, 0.0], [0.0, 0.0, 50.4]], "symbols": "Ta N N Ta N N N Ta Ta N N Ta N N N Ta Ta N N Ta N N N Ta Ta N N Ta N N N Ta Ta N N Ta N N N Ta Ta N N Ta N N N Ta Ta N N Ta N N N Ta Ta N N Ta N N N Ta Ta N N Ta N N N Ta Ta N N Ta N N N Ta Al Mn Al Mn Al Mn Al Mn Al Mn Al Mn Al Mn Al Mn Al Mn Al Mn Al Mn Al Mn Al Mn Al Mn Al Mn Al Mn Al Mn Al Mn", "substrate_atoms": 80, "positions_from_the_learned_potential_A": [[-5.81, -3.66, 7.15], [-1.94, 2.02, 6.88], [-1.94, 4.82, 7.61], [-1.94, 3.24, 8.71], [-5.81, -2.61, 8.82], [-1.94, 4.66, 10.22], [-1.94, 1.99, 10.62], [-5.81, -3.74, 10.82], [-1.94, 3.75, 12.03], [-5.81, -1.96, 12.17], [-5.81, -4.64, 12.64], [-5.81, -3.1, 13.98], [-1.94, 2.69, 13.98], [-5.81, -4.64, 15.33], [-5.81, -1.96, 15.79], [-1.94, 3.75, 15.93], [-5.81, -3.75, 17.17], [-1.94, 1.96, 17.31], [-1.94, 4.64, 17.78], [-1.94, 3.1, 19.12], [-5.81, -2.69, 19.12], [-1.94, 4.64, 20.46], [-1.94, 1.96, 20.93], [-5.81, -3.75, 21.07], [-1.94, 3.75, 22.3], [-5.81, -1.96, 22.44], [-5.81, -4.64, 22.91], [-5.81, -3.1, 24.26], [-1.94, 2.69, 24.26], [-5.81, -4.64, 25.6], [-5.81, -1.96, 26.07], [-1.94, 3.75, 26.21], [-5.82, -3.76, 27.43], [-1.9, 1.96, 27.56], [-1.92, 4.64, 28.09], [-2.0, 3.15, 29.53], [-5.85, -2.61, 29.5], [-2.65, 4.35, 31.05], [-2.18, 1.64, 30.98], [-5.79, -4.04, 31.11], [-3.88, 1.46, 7.15], [-3.88, -3.1, 6.88], [-3.88, -0.3, 7.61], [-3.87, -1.88, 8.71], [-3.87, 2.51, 8.82], [-3.87, -0.46, 10.22], [-3.87, -3.13, 10.62], [-3.87, 1.38, 10.82], [-3.87, -1.37, 12.03], [-3.87, 3.16, 12.17], [-3.87, 0.48, 12.64], [-3.87, 2.02, 13.98], [-3.87, -2.43, 13.98], [-3.87, 0.48, 15.33], [-3.87, 3.16, 15.79], [-3.87, -1.37, 15.93], [-3.87, 1.37, 17.17], [-3.87, -3.16, 17.31], [-3.87, -0.48, 17.78], [-3.87, -2.02, 19.12], [-3.87, 2.43, 19.12], [-3.87, -0.48, 20.46], [-3.87, -3.16, 20.93], [-3.87, 1.37, 21.07], [-3.87, -1.37, 22.3], [-3.87, 3.16, 22.44], [-3.87, 0.48, 22.91], [-3.87, 2.02, 24.26], [-3.87, -2.43, 24.26], [-3.87, 0.48, 25.6], [-3.87, 3.16, 26.07], [-3.87, -1.37, 26.21], [-3.83, 1.43, 27.34], [-3.9, -3.13, 27.51], [-3.88, -0.41, 28.25], [-3.88, -2.18, 29.42], [-3.86, 2.48, 29.12], [-3.28, -1.19, 31.09], [-5.78, 0.94, 30.49], [-3.92, 0.65, 30.12], [-0.78, -0.62, 43.52], [-5.15, -3.74, 42.84], [-4.68, 0.83, 42.17], [-2.27, 0.28, 41.5], [-7.61, -0.28, 40.83], [-4.23, -3.39, 40.16], [-3.76, 1.18, 39.49], [-1.35, 0.62, 38.82], [-6.69, 0.07, 38.15], [-5.25, 2.08, 37.48], [-1.87, -1.03, 36.81], [-0.43, 0.97, 36.14], [-5.77, 0.42, 35.47], [-4.33, 2.43, 34.8], [-0.95, -0.69, 34.13], [-5.32, -3.8, 33.45], [-4.85, 0.77, 32.78], [-2.44, 0.21, 32.11], [-1.75, 1.94, 43.52], [-6.12, -1.18, 42.84], [-3.71, -1.73, 42.17], [-3.24, 2.84, 41.5], [-6.64, -2.84, 40.83], [-5.2, -0.83, 40.16], [-2.79, -1.38, 39.49], [-2.32, 3.18, 38.82], [-5.72, -2.49, 38.15], [-4.28, -0.48, 37.48], [-2.84, 1.53, 36.81], [-1.4, 3.53, 36.14], [-4.8, -2.14, 35.47], [-3.36, -0.13, 34.8], [-1.92, 1.87, 34.13], [-6.29, -1.24, 33.45], [-3.88, -1.79, 32.78], [-3.41, 2.77, 32.11]], "relaxed_positions_A": [[-5.81, -3.66, 7.15], [-1.94, 2.02, 6.88], [-1.94, 4.82, 7.61], [-1.94, 3.24, 8.71], [-5.81, -2.61, 8.82], [-1.94, 4.66, 10.22], [-1.94, 1.99, 10.62], [-5.81, -3.74, 10.82], [-1.94, 3.75, 12.03], [-5.81, -1.96, 12.17], [-5.81, -4.64, 12.64], [-5.81, -3.1, 13.98], [-1.94, 2.69, 13.98], [-5.81, -4.64, 15.33], [-5.81, -1.96, 15.79], [-1.94, 3.75, 15.93], [-5.81, -3.75, 17.17], [-1.94, 1.96, 17.31], [-1.94, 4.64, 17.78], [-1.94, 3.1, 19.12], [-5.81, -2.69, 19.12], [-1.94, 4.64, 20.46], [-1.94, 1.96, 20.93], [-5.81, -3.75, 21.07], [-1.94, 3.75, 22.3], [-5.81, -1.96, 22.44], [-5.81, -4.64, 22.91], [-5.81, -3.1, 24.26], [-1.94, 2.69, 24.26], [-5.81, -4.64, 25.6], [-5.81, -1.96, 26.07], [-1.94, 3.75, 26.21], [-5.81, -3.76, 27.44], [-1.92, 1.95, 27.5], [-1.92, 4.63, 28.1], [-1.94, 3.07, 29.4], [-5.82, -2.73, 29.4], [-2.02, 4.1, 31.12], [-2.07, 1.23, 30.65], [-5.92, -4.17, 31.05], [-3.88, 1.46, 7.15], [-3.88, -3.1, 6.88], [-3.88, -0.3, 7.61], [-3.87, -1.88, 8.71], [-3.87, 2.51, 8.82], [-3.87, -0.46, 10.22], [-3.87, -3.13, 10.62], [-3.87, 1.38, 10.82], [-3.87, -1.37, 12.03], [-3.87, 3.16, 12.17], [-3.87, 0.48, 12.64], [-3.87, 2.02, 13.98], [-3.87, -2.43, 13.98], [-3.87, 0.48, 15.33], [-3.87, 3.16, 15.79], [-3.87, -1.37, 15.93], [-3.87, 1.37, 17.17], [-3.87, -3.16, 17.31], [-3.87, -0.48, 17.78], [-3.87, -2.02, 19.12], [-3.87, 2.43, 19.12], [-3.87, -0.48, 20.46], [-3.87, -3.16, 20.93], [-3.87, 1.37, 21.07], [-3.87, -1.37, 22.3], [-3.87, 3.16, 22.44], [-3.87, 0.48, 22.91], [-3.87, 2.02, 24.26], [-3.87, -2.43, 24.26], [-3.87, 0.48, 25.6], [-3.87, 3.16, 26.07], [-3.87, -1.37, 26.21], [-3.87, 1.42, 27.37], [-3.89, -3.18, 27.51], [-3.91, -0.43, 28.23], [-3.91, -2.09, 29.42], [-3.87, 2.58, 29.22], [-3.51, -1.11, 31.18], [-5.79, 1.11, 30.66], [-4.0, 0.65, 30.08], [-1.53, -0.46, 43.43], [-5.9, -3.57, 42.76], [-5.43, 1.0, 42.09], [-3.02, 0.44, 41.42], [-8.36, -0.11, 40.75], [-4.98, -3.22, 40.08], [-4.51, 1.35, 39.41], [-2.1, 0.79, 38.74], [-7.44, 0.24, 38.07], [-5.98, 2.25, 37.41], [-2.58, -0.85, 36.75], [-1.08, 1.19, 36.17], [-6.44, 0.6, 35.36], [-4.98, 2.64, 34.69], [-1.49, -0.43, 34.24], [-5.9, -3.56, 33.51], [-5.43, 1.03, 32.65], [-2.8, 0.52, 32.34], [-2.5, 2.1, 43.43], [-6.87, -1.01, 42.76], [-4.46, -1.56, 42.09], [-3.99, 3.0, 41.42], [-7.39, -2.67, 40.75], [-5.95, -0.66, 40.08], [-3.54, -1.21, 39.41], [-3.07, 3.35, 38.74], [-6.47, -2.32, 38.07], [-5.02, -0.3, 37.37], [-3.54, 1.71, 36.75], [-2.07, 3.73, 36.17], [-5.49, -1.92, 35.38], [-3.98, 0.09, 34.75], [-2.47, 2.12, 34.25], [-7.02, -1.08, 32.99], [-4.5, -1.56, 32.76], [-3.67, 3.15, 31.97]], "largest_force_eV_per_A": 0.078}, "notes_on_the_results": {"warnings": ["The Fermi level has reached r²SCAN's own conduction band, whose carriers hold it back, so the barriers are less sure. The edges are read just behind the relaxed atoms.", "The MnAl that is made as a ferromagnet has extra Mn (Fang et al., Sci. Rep. 8, 2525), which this crystal lacks.", "The joined cell has rearranged, moving an atom of Ta in Ta₃N₅ by 1.5 Å, and another search could end elsewhere."]}, "run_times": ["structure search with the learned potential PET-MAD and D3 (116 atoms): 177 s on 16 vCPUs (Intel Xeon).", "r²SCAN+rVV10 potentials and edges of a bulk crystal in our DFT code (16 atoms): 6 s on 16 vCPUs (AMD EPYC).", "HSE06 band edges of a bulk crystal in our DFT code (16 atoms): 13 s on 16 vCPUs (AMD EPYC).", "r²SCAN+rVV10 relaxation of a slab in our DFT code, 6 runs (36 to 116 atoms): 60 to 1,563 s each on 16 vCPUs (AMD EPYC).", "r²SCAN+rVV10 single point of a slab in our DFT code (116 atoms): 370 s on 60 vCPUs (Intel Xeon).", "r²SCAN+rVV10 single point of a slab in our DFT code, 3 runs (36 to 80 atoms): 44 to 113 s each on 16 vCPUs (AMD EPYC).", "r²SCAN+rVV10 relaxation of a slab in our DFT code, with no result: 5,945 s on 16 vCPUs (Intel Xeon)."]}